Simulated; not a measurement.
{"property": "formation energy and charge levels of a defect in a 2D semiconductor or insulator", "host": "monolayer antimonene (buckled honeycomb)", "formula": "Sb", "defect": "an adatom of Sb", "symbol": "Sb_ad", "series": ["Adatoms on monolayer antimonene, with what is put in changing", "Monolayers with Sb as an adatom, with the host changing"], "method": "Plane-wave PAW DFT in our DFT code, on a free-standing monolayer that repeats only in its plane, with no symmetry and no vibrations. r²SCAN+rVV10 made 101 rough relaxations in a cell of 24 sites at one k-point, from different sites, remade bonds, random moves and net spins, and from the lowest neutral shapes among 120 relaxations in the learned potential PET-MAD and in another. r²SCAN+rVV10 relaxed the lowest few at each charge in the main cell of 72 sites at Γ, and HSE06, which has no dispersion here, relaxed the lowest few of those, and each charge's shape at the next. r²SCAN+rVV10 also tried HSE06's lowest. rev-vdW-DF2 relaxed only r²SCAN+rVV10's lowest, or failing that HSE06's. Each of these three functionals has its own lattice, which is held. Forces were brought under 0.025 eV/Å. The charges from −2 to +2 were tried. The screened hybrid is a single point on HSE06's structure. It is r²SCAN with a share of exact exchange that follows the sheet's calculated screening, from 7% at short range to 100% at long range. Spin–orbit coupling is only in the values that name it, which are single points with any moment along the normal. Each listed charge's lowest state in the main cell was tested by our DFT code's search for lower electronic states. A charged cell is corrected to a lone defect by our own form of the dielectric-slab correction (after Komsa and others, Phys. Rev. X 4, 031044), with r²SCAN+rVV10's static polarisabilities and the far atoms' potentials.", "lab_check_and_known_error": "This kind missed its lab check for levels, sites and ionisation energies, and passed it for the type of doping. The levels were measured by tunnelling in Mo and W dichalcogenides on substrates, while these sheets are free, and are themselves uncertain by 0.1 to 0.35 eV. With spin–orbit shifts added, HSE06's one-electron levels missed 21 measured depths by 0.30 eV on average (14% of the gap, against a mark of 10%), mostly by being shallower, and ordered 87% of clearly different pairs rightly. Its charge transition levels missed 12 by 0.29 eV (15%), the screened hybrid's by 0.27 (14%), and both ordered only 55% rightly. HSE06 had the measured type of doping in 24 of 26 cases, and the site, shape or spin in 10 of 14, some of them measured on thicker crystals, and two hosts' ionisation energies missed by 3% on average. Before doubtful measurements were set aside those were 25 of 29, 10 of 15 and, for three hosts, 6%. No formation energy was checked against a measurement. In r²SCAN+rVV10, and mostly in Mo and W dichalcogenides, a cell about twice as large moved formation energies and levels by 0.02 eV on average (under 1% of the mean energy or gap), though a shallow carrier's can move by 0.2. In that functional VASP repeated 49 formation energies to 0.02 eV on average (0.7% of their mean size), and 99 levels to under 0.01 eV (0.3% of the gap). In 59 cases from across this kind, a search with three times the starts found an HSE06 state that was over 0.1 eV lower (4% of a typical gap) at 10 of 195 charges, by up to 0.85 eV, though at none in a Mo or W dichalcogenide.", "definitions": "A defect counts as named while its guests stay near their sites and no other atom leaves its own by most of a bond. Other defects of the same atoms, such as swaps, weren't searched in full. Charge transition levels are thermodynamic, between the lowest shapes and spins found at each charge, and include the weakly screened energy of charging a sheet in vacuum. Of the band gaps, only the screened hybrid's and G₀W₀'s have that energy too, so a level just beyond another method's edge (a negative depth) can be inside a free sheet's gap. The screened hybrid's depths can be a few tenths of an eV too large, as its gap is mostly wider than G₀W₀'s and lacks spin–orbit coupling. A substrate or a dielectric would narrow the gap, and make donors and acceptors shallower. A carrier spreads over the cell if its mean weight on the outer half of the atoms is over 60% of that on all. A charge that is only such a carrier isn't counted, and a method that doesn't hold a charge has no value for its levels. A defect that is positive at mid-gap acts as a donor, and one that is negative as an acceptor, while a neutral one may still be a deep trap. There two charges are given where a level lies within 0.1 eV, and a neutral defect's spread carrier counts as given up. The screening length is 2π times the in-plane polarisability. One-electron levels are Kohn–Sham eigenvalues above that method's valence band, aligned by the far atoms with no charge correction. They're among the ten bands on either side of the last filled one, less those that spread over the cell. Without spin or spin–orbit coupling each holds two electrons. HSE06's solid reservoirs have r²SCAN+rVV10's cells, which are scaled to its own minimum unless they hold layers, chains or molecules. In a limit that is rich in one of the host's elements, the monolayer sets the other's, and no further compound is considered. A method in which the monolayer is unstable against its elements has no such limits. Heights count from the bent sheet, and nearest atoms are in Å from the defect's middle, with z along the normal. Moments are Hirshfeld's. A small v is a vacancy.", "notes": ["Sb_ad(+1) bends or strains the whole cell, so its energy depends on the cell's size.", "Sb_ad(-1) bends or strains the whole cell, so its energy depends on the cell's size.", "In r²SCAN+rVV10 the level to the charge +2 lies well inside the valence band, and isn't listed.", "At the charge -2, r²SCAN+rVV10 didn't hold a further electron at the defect.", "In the screened hybrid the charge +1 is stable over less than 0.15 eV, which is within the method's error."], "host_values": {"lattice_constants_Å": {"HSE06": [4.08], "r²SCAN+rVV10": [4.071], "rev-vdW-DF2": [4.098]}, "bonds_in_HSE06_Å": {"Sb–Sb": [2.85]}, "band_gap_eV": {"HSE06": 1.8, "screened hybrid": 2.53, "r²SCAN+rVV10": 1.5, "rev-vdW-DF2": 1.22, "r²SCAN+rVV10 with spin–orbit coupling": 1.23, "G₀W₀ from r²SCAN, on HSE06's structure": 2.48}, "valence_band_from_the_vacuum_eV": {"HSE06": -5.24, "screened hybrid": -5.63, "r²SCAN+rVV10": -5.07, "rev-vdW-DF2": -4.96, "r²SCAN+rVV10 with spin–orbit coupling": -4.8}, "static_screening_length_in_r²SCAN+rVV10_Å": 31.1}, "formation_energy_when_neutral_eV": {"caution": "Some of these results are doubtful; see the notes after them.", "from solid Sb (R-3m)": {"HSE06": 1.27, "r²SCAN+rVV10": 1.38, "rev-vdW-DF2": 1.29}, "with Sb from the monolayer itself": {"HSE06": 1.21, "r²SCAN+rVV10": 1.19, "rev-vdW-DF2": 1.09}, "notes_on_the_results": {"caution": ["The defect bends or strains the whole cell, so its energies depend on the cell's size, and a substrate would change them."]}}, "energy_released_as_the_free_neutral_atom_joins_the_sheet_eV": {"HSE06": 1.23, "r²SCAN+rVV10": 1.41, "rev-vdW-DF2": 1.64}, "charge_with_the_Fermi_level_at_mid_gap": {"HSE06": "0", "screened hybrid": "0", "r²SCAN+rVV10": "0", "rev-vdW-DF2": "0"}, "charges_stable_within_the_gap": {"HSE06": [0, -1], "screened hybrid": [1, 0, -1]}, "charge_transition_levels": [{"transition": "(+1/0)", "from_the_vacuum_eV": {"HSE06": -5.38, "screened hybrid": -5.5, "r²SCAN+rVV10": -5.41, "rev-vdW-DF2": -5.23, "r²SCAN+rVV10 with spin–orbit coupling": -5.35}, "above_the_valence_band_eV": {"HSE06": -0.14, "screened hybrid": 0.12, "r²SCAN+rVV10": -0.34, "rev-vdW-DF2": -0.27, "r²SCAN+rVV10 with spin–orbit coupling": -0.55}, "below_the_conduction_band_eV": {"HSE06": 1.94, "screened hybrid": 2.4, "r²SCAN+rVV10": 1.84, "rev-vdW-DF2": 1.49, "r²SCAN+rVV10 with spin–orbit coupling": 1.78}}, {"transition": "(0/-1)", "from_the_vacuum_eV": {"HSE06": -3.89, "screened hybrid": -3.88, "r²SCAN+rVV10": -3.9, "rev-vdW-DF2": -4.02, "r²SCAN+rVV10 with spin–orbit coupling": -3.9}, "above_the_valence_band_eV": {"HSE06": 1.35, "screened hybrid": 1.75, "r²SCAN+rVV10": 1.17, "rev-vdW-DF2": 0.93, "r²SCAN+rVV10 with spin–orbit coupling": 0.9}, "below_the_conduction_band_eV": {"HSE06": 0.45, "screened hybrid": 0.78, "r²SCAN+rVV10": 0.33, "rev-vdW-DF2": 0.29, "r²SCAN+rVV10 with spin–orbit coupling": 0.33}}], "agreement_of_the_methods": "HSE06, r²SCAN+rVV10 and rev-vdW-DF2 agree on the sign of the formation energy from the elements, and span 0.11 eV, or 8% of the largest. HSE06, screened hybrid, r²SCAN+rVV10 and rev-vdW-DF2 agree on its charge at mid-gap. From the vacuum, the 4 functionals' (+1/0) levels span 0.27 eV, or 15% of HSE06's gap. From the vacuum, the 4 functionals' (0/-1) levels span 0.14 eV, or 8% of HSE06's gap.", "states": [{"charge": 1, "method": "HSE06", "net_spin_μB": 0, "structure": "One Sb lies 1.76 Å beyond the sheet's outer plane of atoms, bridging two atoms, with 2 Sb at 2.82 Å. The sheet bends by 0.8 Å across the cell.", "Bader_charges_e": ["Sb +0.04"], "one_electron_levels_in_the_gap_eV": {"HSE06": ["0.04: filled", "1.17: empty", "1.28: empty"], "r²SCAN+rVV10 with spin–orbit coupling": ["0.14 (×2): empty", "1.07 (×2): empty"]}, "charge_correction_eV": 0.63, "nearest_atoms": ["Sb 0.00 0.00 1.98", "Sb -0.97 -1.48 -0.21", "Sb 0.81 1.60 -0.19", "Sb 2.98 -1.71 0.25", "Sb -3.10 1.81 0.11", "Sb -1.32 0.79 -1.89"], "next_states_found": [{"higher_by_eV": {"HSE06": 0.02}, "net_spin_μB": 0, "structure": "One Sb lies 1.04 Å outwards and 0.90 Å sideways from a site of Sb, with 3 Sb at 2.83, 2.85 and 2.88 Å. From it, that site's other neighbours are 1 Sb at 4.29 Å. One Sb lies 1.15 Å beyond the sheet's outer plane of atoms, with 3 Sb at 2.82, 2.85 and 2.92 Å. The sheet bends by 0.9 Å across the cell."}, {"higher_by_eV": {"HSE06": 0.2}, "net_spin_μB": 2, "structure": "One Sb lies 1.81 Å beyond the sheet's outer plane of atoms, leaning from its nearest atom, with 1 Sb at 2.79 Å. The sheet bends by 0.7 Å across the cell."}]}, {"charge": 0, "method": "HSE06", "net_spin_μB": 1, "structure": "One Sb lies 1.05 Å outwards and 1.24 Å sideways from a site of Sb, with 3 Sb at 2.81 and 2.86 (×2) Å. From it, that site's other neighbours are 1 Sb at 4.09 Å. One Sb lies 1.66 Å beyond the sheet's outer plane of atoms, bridging two atoms, with 2 Sb at 2.80 Å. The sheet bends by 0.9 Å across the cell.", "largest_moments_μB": ["Sb 0.72"], "Bader_charges_e": ["Sb -0.02", "Sb +0.02"], "one_electron_levels_in_the_gap_eV": {"HSE06": ["1.10: down, empty"], "r²SCAN+rVV10 with spin–orbit coupling": ["0.52: empty"]}, "nearest_atoms": ["Sb 1.15 0.66 2.66", "Sb -1.22 -0.71 3.29", "Sb 0.13 2.26 0.52", "Sb 2.02 -1.01 0.51", "Sb -1.91 -1.10 0.61", "Sb 4.49 0.10 1.39", "Sb 2.33 3.85 1.40", "Sb -4.38 -0.03 1.55", "Sb -2.22 -3.77 1.53", "Sb 2.13 -3.56 1.81", "Sb -2.02 3.64 1.83"], "next_states_found": [{"higher_by_eV": {"HSE06": 0.62}, "net_spin_μB": 1, "structure": "One Sb lies 1.85 Å beyond the sheet's outer plane of atoms, bridging two atoms, with 2 Sb at 2.74 and 3.06 Å. The sheet bends by 0.5 Å across the cell."}]}, {"charge": -1, "method": "HSE06", "net_spin_μB": 0, "structure": "One Sb lies 0.94 Å outwards and 1.23 Å sideways from a site of Sb, with 3 Sb at 2.79 and 2.86 (×2) Å. From it, that site's other neighbours are 1 Sb at 3.91 Å. One Sb lies 1.69 Å beyond the sheet's outer plane of atoms, bridging two atoms, with 2 Sb at 2.79 Å. The sheet bends by 1.0 Å across the cell.", "Bader_charges_e": ["Sb -0.03", "Sb -0.23"], "one_electron_levels_in_the_gap_eV": {"HSE06": ["0.77: filled"], "r²SCAN+rVV10 with spin–orbit coupling": ["0.50 (×2): filled"]}, "charge_correction_eV": 0.64, "nearest_atoms": ["Sb 1.19 0.49 2.53", "Sb -1.37 -0.29 3.32", "Sb 2.08 -1.31 0.49", "Sb -1.81 -1.28 0.75", "Sb 0.30 2.06 0.31", "Sb -4.34 -0.28 1.47", "Sb 4.52 -0.14 1.38", "Sb 2.42 3.65 1.30", "Sb -1.87 3.17 1.80", "Sb -2.11 -3.94 1.69", "Sb 2.25 -3.80 1.89"]}], "lowest_neutral_shapes_of_the_search": [{"method": "r²SCAN+rVV10, roughly, in the small cell", "above_the_lowest_eV": 0.0, "net_spin_μB": 1, "structure": "One Sb lies 0.83 Å outwards and 1.27 Å sideways from a site of Sb, with 3 Sb at 2.81 and 2.87 (×2) Å. From it, that site's other neighbours are 1 Sb at 4.02 Å. One Sb lies 1.54 Å beyond the sheet's outer plane of atoms, bridging two atoms, with 2 Sb at 2.81 Å. The sheet bends by 0.3 Å across the cell."}, {"method": "r²SCAN+rVV10, roughly, in the small cell", "above_the_lowest_eV": 0.41, "net_spin_μB": 1, "structure": "One Sb lies 1.94 Å beyond the sheet's outer plane of atoms, bridging two atoms, with 2 Sb at 2.73 and 3.12 Å. The sheet bends by 0.2 Å across the cell."}, {"method": "r²SCAN+rVV10, roughly, in the small cell", "above_the_lowest_eV": 0.43, "net_spin_μB": 1, "structure": "One Sb lies 1.92 Å beyond the sheet's outer plane of atoms, leaning from its nearest atom, with 1 Sb at 2.73 Å. The sheet bends by 0.2 Å across the cell."}, {"method": "r²SCAN+rVV10, roughly, in the small cell", "above_the_lowest_eV": 0.51, "net_spin_μB": 3, "structure": "One Sb lies 2.14 Å beyond the sheet's outer plane of atoms, in a hollow, with 3 Sb at 3.14 Å."}], "run_times": ["r²SCAN+rVV10 single point in our DFT code (24 atoms): 11 s on 4 vCPUs (AMD EPYC).", "r²SCAN+rVV10 rough relaxations of the search, up to eight in turn, in our DFT code, 21 runs (25 atoms): 35 to 3,261 s each on 4 vCPUs (AMD EPYC, Intel Xeon).", "relaxations with a learned potential, and not DFT (25 atoms): 8 s on one shared H100.", "relaxations with the learned potential PET-MAD, and not DFT (25 atoms): 68 s on 16 vCPUs (AMD EPYC).", "r²SCAN+rVV10 single point in our DFT code, 5 runs (72 to 73 atoms): 31 to 70 s each on 16 vCPUs (AMD EPYC, Intel Xeon).", "r²SCAN+rVV10 relaxation in our DFT code, 16 runs (73 atoms): 150 to 601 s each on 16 vCPUs (AMD EPYC, Intel Xeon).", "HSE06 single point in our DFT code (72 atoms): 15 s on one H200.", "HSE06 relaxation in our DFT code, 10 runs (73 atoms): 11 to 35 s each on one H200.", "HSE06 search for a lower electronic state in our DFT code, 3 runs (73 atoms): 23 to 27 s each on one H200.", "HSE06 search for a lower electronic state in our DFT code (73 atoms): 30 s on one H100.", "r²SCAN+rVV10 search for a lower electronic state in our DFT code, 4 runs (73 atoms): 133 to 347 s each on 16 vCPUs (AMD EPYC, Intel Xeon).", "screened hybrid single point in our DFT code (72 atoms): 30 s on one H200.", "screened hybrid single point with a search for a lower electronic state in our DFT code, 3 runs (73 atoms): 43 to 92 s each on one H200.", "rev-vdW-DF2 single point in our DFT code (72 atoms): 29 s on 16 vCPUs (AMD EPYC).", "rev-vdW-DF2 relaxation with a search for a lower electronic state in our DFT code, 3 runs (73 atoms): 153 to 211 s each on 16 vCPUs (AMD EPYC, Intel Xeon).", "r²SCAN+rVV10 spin–orbit single point in our DFT code (72 atoms): 15 s on one H200.", "r²SCAN+rVV10 spin–orbit single point with a search for a lower electronic state in our DFT code, 3 runs (73 atoms): 10 to 24 s each on one H200."]}